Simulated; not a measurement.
{"formula": "C8H13CdCl2N5O4", "space_group": "P-1", "property": "point defect", "of": {"defect": "Cd vacancy"}, "method": {"name": "r²SCAN+rVV10 supercell at one k-point, searched from several starting structures in PBEsol, corrected for its size, and set against HSE06's band edges", "program": "VASP 6.6.1, with our DFT code for the band edges and the permittivity, and pydefect 0.10.1 for the correction"}, "notes": ["Charges from +2 to −2 were calculated, in a supercell of 132 atoms whose images lie 9.6 Å apart. There, at one mean-value k-point, away from Γ, VASP relaxed 15 defect structures with PBEsol, and then, with r²SCAN+rVV10, the best at each charge that the defect held. A relaxation stops, often at its first step in the second functional, once it is predicted to gain under 4 meV more in the first or 8 meV in the second, and that gain is counted. One that runs out of steps may have up to 50 meV left. The size correction (after Kumagai and Oba) uses a static permittivity of 3.9 to 5.0 by axis.", "Only the nearest neighbours are listed, so longer bonds may be left out.", "The remaining notes are on the crystal's structure and ground state.", "The gap in r²SCAN+rVV10 is typically 20 to 30% too narrow, by our tests."], "caution": "Some of these results are doubtful; see the notes after them.", "structure": {"cell": {"a": 7.259, "b": 7.752, "c": 12.328, "alpha": 85.18, "beta": 75.62, "gamma": 79.28}, "sites": [["Cd", "2i", 0.2238, 0.4909, 0.0576], ["C", "2i", 0.0335, 0.2093, 0.7803], ["C", "2i", 0.0781, 0.6003, 0.6139], ["C", "2i", 0.0795, 0.4342, 0.6707], ["C", "2i", 0.2013, 0.2907, 0.6156], ["C", "2i", 0.2748, 0.9697, 0.6735], ["C", "2i", 0.3164, 0.4438, 0.4617], ["C", "2i", 0.3818, 0.0933, 0.1494], ["C", "2i", 0.4223, 0.9597, 0.8266], ["O", "2i", 0.0215, 0.2554, 0.3536], ["O", "2i", 0.2163, 0.9242, 0.4087], ["O", "2i", 0.3087, 0.2703, 0.1816], ["O", "2i", 0.4489, 0.95, 0.7072], ["N", "2i", 0.024, 0.6204, 0.226], ["N", "2i", 0.1689, 0.1478, 0.687], ["N", "2i", 0.2031, 0.5934, 0.5087], ["N", "2i", 0.3218, 0.2873, 0.5143], ["N", "2i", 0.4287, 0.4596, 0.3578], ["H", "2i", 0.0154, 0.877, 0.1491], ["H", "2i", 0.1214, 0.0306, 0.4074], ["H", "2i", 0.1812, 0.8823, 0.7234], ["H", "2i", 0.2077, 0.7138, 0.4654], ["H", "2i", 0.1946, 0.2693, 0.2458], ["H", "2i", 0.2836, 0.0068, 0.1957], ["H", "2i", 0.3109, 0.9409, 0.585], ["H", "2i", 0.3397, 0.9633, 0.3774], ["H", "2i", 0.3271, 0.8681, 0.8693], ["H", "2i", 0.3589, 0.0932, 0.8532], ["H", "2i", 0.3927, 0.0845, 0.0601], ["H", "2i", 0.4029, 0.5684, 0.3087], ["H", "2i", 0.4716, 0.3467, 0.3156], ["Cl", "2i", 0.0318, 0.7177, 0.9451], ["Cl", "2i", 0.4901, 0.6517, 0.0994]], "relaxed_in": "r²SCAN+rVV10", "starting_structure": "a measured one from the Crystallography Open Database"}, "values": {"stable_charges": null, "transition_levels": null, "formation_energy_with_fermi_level_at_valence_band_top_eV": null, "formation_energy_with_fermi_level_in_mid_gap_eV": null}, "ground_state": {"method": "r²SCAN+rVV10", "program": "our DFT code", "energy_above_hull_meV_per_atom": 163, "magnetic_order": "none"}, "notes_on_the_results": {"notes": ["The band edges are HSE06's, by our DFT code, 4.5 eV apart. Aligned by the mean electrostatic potential, HSE06's valence-band top lies 0.39 eV below r²SCAN+rVV10's, and its conduction-band bottom 0.41 eV above r²SCAN+rVV10's, whose gap is 3.65 eV with the supercell's settings. Unless it is said below, a deep level stays put while those edges move, so its depth changes by that edge's shift.", "The defect's levels aren't settled, since at a charge of +2 and +1 a run didn't finish or didn't settle.", "The study goes on without counting those runs of the defect, so none of the numbers below is settled. That leaves no calculated state at a charge of +2 and +1, though one there may be stable. It may lie far lower, so any formation energy below may be far too high, and any charge beyond those that were calculated is a guess. As the Fermi level rises through the gap, the defect's charge goes from 0 to −1, then −2. (0/−1) isn't settled: at a charge of 0, a further hole may well be held like the one before it, but this method can't show by how much. (−1/−2) lies 1.10 eV above the valence-band top and 3.36 eV below the conduction-band bottom. It isn't known whether the defect can turn positive. At a charge of −1 the hole has a wide orbital made of the band's own states, so that hole's energy is counted from the valence-band top, and moves with it from r²SCAN to HSE06.", "At a charge of −1, with one unpaired electron and 60% of the atoms' spin on two C, two N and one O, one H atom nearby moves 1.2 Å towards the site, and then has 1 O at 0.98 Å, while one other H atom moves 0.6 Å towards the site. At a charge of −2, one H atom nearby moves 1.2 Å towards the site, and then has 1 O at 0.99 Å, while 2 other H atoms move 0.6 to 0.7 Å towards the site.", "Formation energy, not settled: 2.59 eV with the Fermi level in mid-gap (5.70 eV or less at the valence-band top and −1.86 eV at the conduction-band bottom), with a chemical potential, counted from the element at 0 K, of −0.87 eV for Cd, in equilibrium with elemental C, solid CdCO₃ from the Materials Project, solid C₃H₆N₆ and solid NH₄CH₂O₂N from the Materials Project. By these energies the crystal can't form from Cl₂, H₂, N₂ and O₂ at 1000 K and 1 bar (−1.20 eV for Cl, −0.71 eV for H, −1.03 eV for N and −1.10 eV for O), so, of the growths that its competing phases allow, the one that needs the least of those gases is taken, whether or not it is the best. Under the conditions that favour it least, it costs 0.09 eV more. Where the energy is below zero, the defect would form until it had moved the Fermi level. These energies put the crystal 162 meV per atom above its competing phases of other formulas, so it is taken as level with them, which narrows the chemical potentials' range or fixes them.", "At a charge of −1 the defect can capture an electron from the conduction-band bottom, which frees 3.36 eV. Its luminescence isn't settled, since its levels aren't, so these numbers are only for information. The atoms then move, by 2.8 amu^½ Å in mass-weighted distance, and give 0.38 eV to phonons, so the emission peaks at 2.97 eV. Of that relaxation, 0.18 eV is the correction for the cell's size, mostly for the ions' polarisation beyond it. The motion and its forces are only those within the cell. By the forces that set off that motion, the phonons' mean energy is 152 meV, and so the Huang–Rhys factor is 2.5. That makes the band 0.57 eV wide at half its height in the cold, and 0.57 eV at 300 K. The two states' parabolas cross 5.8 eV up, which is the classical barrier to capture without light. Any error in HSE06's gap passes into these energies.", "At a charge of +2 and +1 at least one starting structure didn't settle, or rearranged the whole cell, and is left out.", "These further numbers aren't settled. States at a charge of +1 and 0 aren't counted, since some of the charge is in a band. If they are counted, then by r²SCAN+rVV10's own states, at +2, +1, 0, −1 and −2, the metastable (0/−1) lies 0.37 eV above the valence-band top, and (+1/−1) lies 0.84 eV above the valence-band top. A carrier in a wide orbital is counted from its band edge there, and moves with it from r²SCAN to HSE06. The energy of so spread a hole depends on the cell. At its one k-point, the perfect crystal's highest filled level lies 0.02 eV below the valence-band top."], "on_the_method": {"known_error": "This sort of defect wasn't checked systematically, but donors' levels deeper than 0.1 eV were 0.4 eV from measured ones on average, and anion vacancies' 0.6 eV; formation energies were 0.5 eV off for Schottky and Frenkel pairs, nearly all in halides, and a like calculation of neutral oxygen vacancies was 0.8 eV off."}}, "run_times": {"this_property": ["Our DFT code, r²SCAN single point, 2 runs (66 atoms): 11 s (18 k-points) and 28 s (75 k-points) on 16 vCPUs (AMD EPYC).", "Our DFT code, r²SCAN single point with band energies, 3 runs (66 atoms): from 13 s (18 k-points, bands at 15 k-points) to 38 s (18 k-points, bands at 94 k-points) on 16 vCPUs, summing to 84 s.", "Our DFT code, HSE06 single point (66 atoms, 12 k-points): 2.3 min on 32 vCPUs (Intel Xeon).", "Our DFT code, r²SCAN DFPT Γ-point phonons, permittivity and Born charges with their ground state (66 atoms, 18 k-points, further k-points of its own for the field's response): 6.0 min on 16 vCPUs (Intel Xeon).", "pydefect, finite-size charge corrections, 21 runs: 2 to 5 s each on 4 vCPUs, summing to 61 s.", "Its runs, timed or not, include those on the perfect crystal, and any on an element, but not those behind its hull of competing phases."]}}